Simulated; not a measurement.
{"formula": "LiTl3Np2Te6", "space_group": "C2/m", "property": "magnetic ground state among collinear orders", "method": {"name": "r²SCAN+rVV10", "program": "dft", "known_error": "On compounds of Ce, Yb and the actinides in our tests, it told rightly whether a magnet has a net moment or is an antiferromagnet in 29 of 41, and gave moments to 30 of 43 that have no magnetic order."}, "notes": ["The moments are spins alone, and a site's is that within a sphere whose radius is about 0.4 of its atom's shortest bond.", "The values with spin–orbit coupling rest on a further run, with no atom moved and the spins started along c. All the others leave it out. A small change in an actinide's spin doesn't show that the coupling matters little.", "A partly filled 5f shell has several states in r²SCAN, and a calculation can end in one that is up to 0.1 eV per atom above the lowest, with another gap and another ranking of the magnetic orders.", "The moments on neptunium are the spins alone, without the orbital moment, which opposes the spin and is usually as large or larger. The real moments on neptunium, and their order, may be quite different, or they may vanish.", "The fillings of the 5f orbitals in these states weren't compared, so some of the difference between them may not be a coupling of the spins.", "With moments on an open 5f shell, the gap in r²SCAN+rVV10 was typically one to two thirds of HSE06's in our tests, both without spin–orbit coupling, which may narrow them.", "With spin–orbit coupling a gap in r²SCAN+rVV10 is usually too narrow, so it needn't be nearer the real one than the gap without."], "caution": "Some of these results are doubtful; see the notes after them.", "values": {"magnetic_order": "antiferromagnetic", "kind_of_order_is_decided_in_this_method": true, "net_moment_μB_per_formula_unit": 0.0, "site_moments_μB": {"Np": [3.35, -3.35]}, "with_spin_orbit": {"sizes_of_spin_moments_μB": {"Np": 3.15}}, "without_it_on_the_same_k_points": {"sizes_of_spin_moments_μB": {"Np": 3.35}}}, "structure": {"cell": {"a": 7.632, "b": 13.215, "c": 8.423, "beta": 107.44}, "sites": [["Li", "2a", 0, 0, 0], ["Tl", "2d", 0, 0.5, 0.5], ["Tl", "4h", 0, 0.1644, 0.5], ["Np", "4g", 0, 0.3328, 0], ["Te", "4i", 0.2682, 0, 0.7901], ["Te", "8j", 0.2428, 0.1705, 0.2174]], "relaxed_in": "r²SCAN+rVV10", "starting_structure": "a calculated one from the Alexandria database"}, "ground_state": {"method": "r²SCAN+rVV10", "program": "dft", "energy_above_hull_meV_per_atom": 49}, "notes_on_the_results": {"notes": ["By their coarse meshes of k-points, the list's energies can be several meV off.", "Spins are opposed in all of the Np–Np pairs at 4.40 Å and in all at 4.42 Å. The spins form alternating (010) layers, 2.2 to 4.4 Å apart.", "This is the lowest state found from 12 collinear starts. The list's distances and energies, per Np, are from rougher runs with fewer k-points, on the structure relaxed from parallel spins. With the two compared states relaxed and with the full k-points, this state lies 42 meV per Np below parallel spins. The list leaves out further states, from +22 up. In the list, the states at −2.7 and 0 are metals."]}}